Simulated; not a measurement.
{"formula": "Sr(OH)Cl·2H2O", "space_group": "P4/nmm", "property": "effective masses", "method": {"name": "r²SCAN+rVV10 without spin–orbit coupling or phonons, as the bare bands' conductivity masses, averaged over each edge's carriers at 300 K", "program": "The DFT code and BoltzTraP2 26.3.1", "known_error": "We have no test on bands as narrow as its holes', whose masses depend strongly on the functional, and whose real carriers often hop as small polarons, while in our tests the electrons' masses of 12 semiconductors were 8% off HSE06's."}, "notes": ["A carrier's mass is the harmonic mean over directions.", "The distance to the next band is the least at one k-point, among the states within 0.1 eV of the edge.", "The remaining notes are on the crystal's structure and ground state.", "The gap in r²SCAN+rVV10 is typically 20 to 30% too narrow, by our tests."], "structure": {"origin_choice": 2, "cell": {"a": 4.338, "c": 11.004}, "sites": [["Sr", "2c", 0.25, 0.25, 0.1787], ["O", "2c", 0.25, 0.25, 0.5642], ["O", "4f", 0.75, 0.25, 0.3118], ["H", "2c", 0.25, 0.25, 0.4769], ["H", "8i", 0.25, 0.5663, 0.6321], ["Cl", "2c", 0.25, 0.25, 0.9083]], "relaxed_in": "r²SCAN+rVV10", "starting_structure": "a calculated one from the Open Quantum Materials Database"}, "values": {"electron_mass_mₑ": 0.47, "electron_masses_by_direction_mₑ": {"in the ab plane": 0.46, "along c": 0.51}, "electron_density_of_states_mass_mₑ": 0.46, "effective_density_of_conduction_states_at_300_K_per_cm3": 8e+18, "conduction_bottom_at": "Γ", "distance_to_the_next_conduction_band_eV": 0.63, "hole_mass_mₑ": 8.5, "hole_masses_by_direction_mₑ": {"in the ab plane": 6.1, "along c": 38}, "hole_density_of_states_mass_mₑ": 11, "effective_density_of_valence_states_at_300_K_per_cm3": 8.7e+20, "valence_top_at": "Γ", "distance_to_the_next_valence_band_eV": 0.0}, "ground_state": {"method": "r²SCAN+rVV10", "program": "dft", "energy_above_hull_meV_per_atom": 2, "magnetic_order": "none"}, "notes_on_the_results": {"notes": ["Two bands meet at the valence top, to within 5 meV."]}, "run_times": {"this_property": ["r²SCAN+rVV10 single point with band energies, 5 runs (20 atoms, 50 k-points): from 5 s (bands at 40 k-points) to 22 s (bands at 320 k-points) on 16 vCPUs, summing to 54 s.", "r²SCAN+rVV10 single point with band energies (20 atoms, 50 k-points, bands at 3 k-points): 9 s on 4 vCPUs (Intel Xeon).", "BoltzTraP2, band interpolation and Boltzmann transport (20 atoms, 5 bands, 299 irreducible k-points): 9 s on 4 vCPUs (AMD EPYC).", "Together these used 16 vCPU-minutes."]}}